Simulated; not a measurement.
{"material": "amorphous SiO₂/largely crystalline HfO₂ with an oxide layer of 50% Al and 50% B", "family": "dipole layers between amorphous silica and largely crystalline hafnia", "design": {"dopant": "Al", "codopant": "B", "share": 50}, "added_cations_1e14_per_cm2": {"Al": 3.63, "B": 3.63}, "method": "Learned potentials made this structure. NEP89 quenched the two films, and PET-MAD relaxed them, and then, with every mass set to 25 u, melted the middle of the stack at 5000 K, held it at 3200 K for 4.5 ps, cooled it to 1400 K in 9 ps and then to 100 K, and relaxed it. r²SCAN at 500 eV (PAW, Γ point, dipole correction) then relaxed it for up to 12 steps, towards 0.12 eV/Å. Atoms tagged 0 stayed where the potentials put them, and those tagged 2 moved as one body. The undoped stacks' and crystalline oxides' values were calculated beforehand in the DFT code, with the same PAW files. A threshold shift is the vacuum step of a blank, which is the same stack with a layer of HfO₂, less this stack's.", "check_against_measurements": "This method missed its check: for six elements, differences between mean shifts were 0.32 V off, where 0.25 was allowed and predicting no change gives 0.44. That supports a large change's direction, and not its size. The other quantities are unchecked. Measured with Al alone, in other stacks: +40 mV for each 10¹⁴/cm² (Suarez-Segovia et al., IEEE Electron Device Letters), and +0.12 V for 0.56 nm of its oxide (Zheng et al., IEEE Transactions on Electron Devices, 2022). No measured shift was compared for B.", "limits": "There is no silicon channel, gate metal or fixed charge, and the layer was put at the interface by hand. The potentials have no explicit long-range electrostatics. PET-MAD's energies favour large dipoles more than r²SCAN's do, so it probably exaggerates differences between layers. The slab's free faces can set its gap. The melt's height is fixed by an assumed volume for each oxide, which the added thickness mostly repeats.", "note": "This is one small glass. Its step scatters from glass to glass by 0.6 to 1.2 V, depending on the layer, so only the mean of many is a prediction. A state's shares are as the DFT code divides it among the atoms, and another division would give other shares.", "zero_of_the_shifts": "The blank only adds HfO₂ to HfO₂, which should shift nothing, yet its vacuum step lies 0.26 ± 0.05 V from that of the stack with no layer, for an unknown cause. So the zero of these shifts is unsure by about that much, and those from the blank were mostly more negative than the measured ones.", "threshold_shift_of_all_cells_V": {"mean": 0.003, "standard_error": 0.094, "cells": 128, "mean_from_the_stack_with_no_layer": 0.268}, "r2SCAN": {"vacuum_step_hafnia_less_silica_eV": -1.051, "slab_gap_eV": 4.188, "highest_filled_state_shares": {"O": 0.94, "Si": 0.0, "Hf": 0.05, "Al": 0.0, "B": 0.01}, "lowest_empty_state_shares": {"O": 0.4, "Si": 0.0, "Hf": 0.6, "Al": 0.0, "B": 0.0}, "threshold_shift_V": -0.807, "largest_force_left_eV_per_angstrom": 2.52, "dopants": {"Al": {"effective_coordination_number": 4.21, "oxygen_bond_angstrom": 1.799, "share_of_its_oxygens_on_Si": 0.12, "share_of_its_oxygens_on_Hf": 0.71}, "B": {"effective_coordination_number": 2.89, "oxygen_bond_angstrom": 1.377, "share_of_its_oxygens_on_Si": 0.17, "share_of_its_oxygens_on_Hf": 0.58}}, "Si_O_Si_bridges": 47, "oxygens_on_one_Si": 2, "O_O_bonds": 0}, "structure_from_the_learned_potentials": {"cell_angstrom": [10.5, 10.5, 29.0], "elements": "O O Si O Si O O O O O Si Si O O O O O O O Si O O Si O O O O O Si O O O O Si O Si O Si O O Si O O O Si O O O Si O Si Si Si Si Si O O O O O O O O O Si Si Si Si O Si O Si Hf O O O Hf Hf O O O O O O Hf Hf O O O O O O O O O O O O O O O Hf Hf O O Hf Hf O O Hf Hf O O O Hf O O Hf Hf Hf O Hf O O O O O Hf O O Hf Hf O Hf O O O O Hf Hf O O Hf Hf O Al O B Al B Al B O O O O B Al O O O O O O", "tags": "00010011011110000011101100110101000001010110010010111111110011111000000011221221212122212111122122222211211112222122112211212112221121111212111211111111111111111111", "positions_angstrom": [[3.497, 2.172, 6.44], [4.709, 10.22, 8.767], [0.591, 2.062, 8.802], [7.473, 2.578, 9.485], [2.102, 1.363, 6.45], [1.678, 7.81, 5.342], [0.659, 2.12, 10.415], [3.276, 3.595, 11.399], [9.574, 1.588, 8.458], [8.643, 0.407, 10.61], [6.994, 4.046, 9.911], [9.533, 5.194, 11.519], [5.794, 3.991, 10.97], [1.025, 2.388, 5.784], [9.637, 4.157, 6.533], [4.038, 8.484, 5.994], [7.383, 0.137, 8.409], [5.687, 0.768, 6.6], [4.826, 8.312, 10.824], [4.471, 4.668, 11.617], [10.366, 5.984, 10.359], [10.448, 8.305, 9.075], [4.605, 1.008, 9.726], [8.22, 4.677, 10.741], [1.365, 6.654, 7.722], [8.922, 6.267, 8.153], [8.312, 7.652, 10.41], [2.346, 7.823, 9.99], [2.509, 8.99, 6.1], [6.702, 7.586, 12.537], [2.26, 10.498, 5.575], [3.286, 1.117, 10.657], [4.19, 7.248, 8.371], [8.236, 1.189, 9.277], [9.948, 6.637, 5.807], [6.011, 10.142, 7.741], [7.526, 5.428, 6.113], [3.889, 7.316, 9.958], [5.747, 3.474, 6.515], [5.302, 9.802, 12.896], [4.978, 2.168, 7.054], [9.081, 6.398, 12.564], [10.33, 3.919, 12.174], [4.911, 2.234, 8.697], [9.001, 5.64, 6.661], [5.033, 2.779, 19.24], [5.216, 6.1, 6.475], [1.629, 1.094, 7.998], [0.371, 2.372, 11.992], [0.963, 3.523, 8.162], [5.243, 8.274, 12.393], [9.488, 7.045, 9.456], [5.769, 0.757, 12.382], [3.223, 2.106, 11.977], [8.243, 7.727, 12.047], [4.048, 5.891, 10.655], [4.14, 7.508, 13.28], [1.792, 2.029, 12.748], [6.573, 4.87, 8.568], [2.074, 9.091, 7.653], [7.306, 0.965, 12.844], [5.828, 0.87, 10.776], [9.872, 1.282, 12.666], [4.557, 1.746, 12.884], [8.661, 0.301, 12.209], [6.244, 4.941, 6.96], [4.938, 7.596, 7.002], [1.471, 7.997, 8.648], [6.199, 8.6, 7.275], [1.042, 6.544, 6.123], [1.518, 5.007, 5.84], [0.704, 3.779, 6.559], [10.281, 8.689, 19.621], [2.333, 2.78, 18.075], [6.332, 6.57, 21.843], [9.832, 4.047, 21.653], [6.285, 4.298, 19.5], [8.081, 5.454, 22.135], [8.077, 9.333, 23.589], [7.768, 0.001, 20.049], [6.331, 4.045, 21.651], [8.096, 5.34, 19.985], [2.831, 6.569, 21.844], [0.42, 8.694, 16.039], [4.58, 5.455, 22.135], [1.08, 0.207, 22.121], [8.084, 6.894, 23.655], [7.709, 2.766, 19.733], [9.83, 1.326, 21.835], [1.116, 1.087, 16.256], [8.353, 7.946, 19.475], [9.298, 4.37, 17.916], [4.506, 5.364, 19.724], [4.578, 9.334, 23.593], [4.581, 6.894, 23.658], [0.984, 4.705, 19.99], [6.328, 9.298, 21.639], [4.579, 4.08, 23.604], [9.831, 6.572, 21.833], [4.579, 1.639, 23.65], [9.831, 9.3, 21.637], [6.332, 8.044, 23.225], [4.339, 6.679, 17.722], [4.796, 0.055, 20.021], [2.831, 9.295, 21.639], [8.346, 6.299, 18.095], [9.66, 3.547, 19.653], [1.563, 7.919, 19.768], [7.459, 1.806, 17.258], [1.08, 5.455, 22.134], [9.831, 8.042, 23.22], [1.082, 4.081, 23.606], [1.08, 1.638, 23.652], [2.545, 5.55, 17.824], [2.831, 8.044, 23.226], [2.83, 1.321, 21.833], [2.553, 10.45, 17.99], [1.724, 3.035, 16.228], [9.831, 2.788, 23.233], [6.33, 2.787, 23.231], [8.875, 3.849, 15.469], [1.087, 6.698, 16.698], [8.079, 4.08, 23.607], [10.251, 9.903, 17.945], [2.829, 4.045, 21.65], [2.817, 8.002, 17.048], [3.772, 0.636, 15.534], [4.579, 0.205, 22.119], [1.076, 6.893, 23.655], [6.33, 1.322, 21.837], [6.404, 1.262, 19.219], [2.774, 4.19, 19.367], [8.08, 1.638, 23.653], [2.976, 9.282, 19.557], [10.309, 7.077, 18.188], [6.863, 4.606, 17.609], [4.526, 8.064, 19.331], [1.079, 9.333, 23.592], [2.214, 9.823, 16.047], [8.08, 0.208, 22.12], [1.073, 10.473, 20.019], [2.581, 8.923, 14.331], [6.484, 8.768, 19.482], [2.83, 2.787, 23.229], [6.239, 0.341, 15.261], [3.855, 5.246, 14.69], [8.726, 9.702, 16.128], [3.026, 7.674, 14.084], [8.034, 3.447, 16.953], [9.912, 9.428, 16.664], [7.387, 0.176, 16.6], [9.671, 4.907, 15.774], [9.319, 6.2, 16.08], [3.158, 3.706, 15.218], [8.788, 9.201, 12.557], [4.634, 4.948, 13.166], [4.994, 0.494, 15.341], [0.985, 0.806, 18.33], [2.485, 6.537, 14.664], [6.442, 7.121, 18.095], [4.757, 5.983, 15.998], [0.588, 4.737, 15.895], [6.382, 10.061, 17.916], [10.399, 2.057, 18.765]]}, "structure_after_r2SCAN": {"cell_angstrom": [10.5, 10.5, 29.0], "elements": "O O Si O Si O O O O O Si Si O O O O O O O Si O O Si O O O O O Si O O O O Si O Si O Si O O Si O O O Si O O O Si O Si Si Si Si Si O O O O O O O O O Si Si Si Si O Si O Si Hf O O O Hf Hf O O O O O O Hf Hf O O O O O O O O O O O O O O O Hf Hf O O Hf Hf O O Hf Hf O O O Hf O O Hf Hf Hf O Hf O O O O O Hf O O Hf Hf O Hf O O O O Hf Hf O O Hf Hf O Al O B Al B Al B O O O O B Al O O O O O O", "tags": "00010011011110000011101100110101000001010110010010111111110011111000000011221221212122212111122122222211211112222122112211212112221121111212111211111111111111111111", "positions_angstrom": [[3.497, 2.172, 6.44], [4.709, 10.22, 8.767], [0.591, 2.062, 8.802], [7.466, 2.571, 9.491], [2.102, 1.363, 6.45], [1.678, 7.81, 5.342], [0.703, 2.11, 10.412], [3.363, 3.573, 11.5], [9.574, 1.588, 8.458], [8.669, 0.39, 10.596], [7.015, 4.05, 9.906], [9.562, 5.173, 11.517], [5.824, 4.025, 10.976], [1.025, 2.388, 5.784], [9.637, 4.157, 6.533], [4.038, 8.484, 5.994], [7.383, 0.137, 8.409], [5.687, 0.768, 6.6], [4.837, 8.231, 10.822], [4.491, 4.737, 11.564], [10.384, 5.974, 10.354], [10.448, 8.305, 9.075], [4.618, 1.012, 9.729], [8.266, 4.647, 10.722], [1.365, 6.654, 7.722], [8.922, 6.267, 8.153], [8.305, 7.608, 10.423], [2.34, 7.84, 9.994], [2.509, 8.99, 6.1], [6.687, 7.496, 12.545], [2.26, 10.498, 5.575], [3.312, 1.106, 10.69], [4.19, 7.248, 8.371], [8.236, 1.189, 9.277], [9.948, 6.637, 5.807], [6.011, 10.142, 7.741], [7.526, 5.428, 6.113], [3.861, 7.291, 9.937], [5.747, 3.474, 6.515], [5.474, 9.758, 12.861], [4.978, 2.168, 7.054], [9.108, 6.369, 12.565], [10.364, 3.893, 12.173], [4.911, 2.234, 8.697], [9.001, 5.64, 6.661], [4.686, 3.686, 18.79], [5.216, 6.1, 6.475], [1.629, 1.094, 7.998], [0.402, 2.348, 11.984], [0.963, 3.523, 8.162], [5.262, 8.245, 12.382], [9.495, 7.037, 9.459], [5.866, 0.735, 12.416], [3.226, 2.078, 11.998], [8.236, 7.677, 12.063], [3.953, 5.805, 10.487], [3.968, 7.737, 13.27], [1.811, 2.014, 12.766], [6.573, 4.87, 8.568], [2.074, 9.091, 7.653], [7.404, 0.999, 12.806], [5.818, 0.937, 10.815], [9.948, 1.217, 12.65], [4.548, 1.653, 12.987], [8.724, 0.258, 12.192], [6.244, 4.941, 6.96], [4.938, 7.596, 7.002], [1.471, 7.997, 8.648], [6.199, 8.6, 7.275], [1.042, 6.544, 6.123], [1.518, 5.007, 5.84], [0.704, 3.779, 6.559], [9.859, 9.618, 19.145], [2.073, 3.716, 17.604], [5.938, 7.498, 21.369], [9.438, 4.975, 21.179], [5.915, 5.2, 19.025], [7.688, 6.383, 21.661], [7.684, 10.262, 23.115], [7.363, 0.925, 19.572], [5.938, 4.974, 21.177], [7.716, 6.258, 19.516], [2.438, 7.497, 21.37], [0.067, 9.66, 15.534], [4.187, 6.384, 21.661], [0.686, 1.135, 21.647], [7.691, 7.823, 23.181], [7.338, 3.676, 19.233], [9.437, 2.254, 21.361], [0.692, 1.954, 15.827], [7.946, 8.852, 19.04], [8.909, 5.305, 17.453], [4.124, 6.276, 19.25], [4.185, 10.263, 23.119], [4.188, 7.822, 23.184], [0.588, 5.618, 19.533], [5.935, 10.226, 21.165], [4.186, 5.009, 23.13], [9.438, 7.5, 21.359], [4.186, 2.567, 23.176], [9.438, 10.229, 21.163], [5.938, 8.972, 22.752], [3.944, 7.581, 17.347], [4.422, 0.972, 19.529], [2.438, 10.224, 21.165], [7.952, 7.233, 17.637], [9.284, 4.466, 19.172], [1.15, 8.852, 19.303], [7.066, 2.721, 16.742], [0.686, 6.383, 21.66], [9.438, 8.971, 22.746], [0.688, 5.009, 23.132], [0.687, 2.566, 23.178], [2.115, 6.498, 17.427], [2.438, 8.972, 22.752], [2.437, 2.25, 21.36], [2.123, 11.337, 17.502], [1.397, 3.874, 15.788], [9.438, 3.716, 22.759], [5.937, 3.716, 22.757], [8.517, 4.744, 15.007], [0.723, 7.564, 16.247], [7.686, 5.009, 23.133], [9.78, 10.801, 17.442], [2.436, 4.973, 21.176], [2.462, 8.925, 16.644], [3.291, 1.668, 15.096], [4.186, 1.134, 21.645], [0.683, 7.822, 23.181], [5.937, 2.25, 21.363], [6.045, 2.168, 18.682], [2.381, 5.119, 18.909], [7.687, 2.567, 23.18], [2.573, 10.192, 19.082], [9.9, 8.029, 17.711], [6.509, 5.539, 17.149], [4.132, 8.968, 18.942], [0.686, 10.262, 23.118], [1.902, 10.714, 15.583], [7.687, 1.137, 21.646], [0.649, 11.393, 19.522], [2.616, 9.666, 13.961], [6.084, 9.698, 19.015], [2.437, 3.716, 22.755], [5.737, 1.354, 14.756], [3.631, 6.044, 14.296], [8.342, 10.702, 15.533], [2.802, 8.344, 13.884], [7.65, 4.365, 16.472], [9.51, 10.383, 16.118], [6.927, 1.106, 16.034], [9.342, 5.775, 15.322], [9.024, 7.091, 15.59], [2.787, 4.537, 14.72], [8.776, 9.16, 12.54], [4.669, 5.314, 13.025], [4.462, 1.63, 14.465], [0.522, 1.659, 17.804], [2.062, 7.318, 14.416], [6.044, 8.054, 17.638], [4.404, 6.791, 15.683], [0.245, 5.571, 15.507], [6.023, 10.949, 17.405], [10.094, 3.025, 18.254]]}, "run_times": ["melt and quench of 2 cells with the learned potential PET-MAD, 64 runs (164 atoms): 2,103 to 6,297 s each on 4 vCPUs (AMD EPYC, Intel Xeon).", "r²SCAN relaxation, 128 runs (164 atoms): 118 to 925 s each on 16 vCPUs (AMD EPYC, Intel Xeon).", "HSE06 single point, 4 runs (164 atoms): 369 to 558 s each on 16 vCPUs (AMD EPYC)."]}